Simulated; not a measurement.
{"formula": "MgWO4", "space_group": "P2/c", "property": "point defect", "of": {"defect": "Ce on Mg's site"}, "method": {"name": "HSE06 supercell at one k-point, with the atoms held where r²SCAN left them after a search in PBEsol, and corrected for its size", "program": "VASP 6.6.1, with our DFT code for the band gap and the permittivities, and pydefect 0.10.1 for the correction", "known_error": "Levels of a 4f shell weren't checked against measurement, but in r²SCAN Eu's lay 1.1 and 2.9 eV nearer the valence band, in two crystals, than an empirical model of spectra puts them."}, "notes": ["Charges from +2 to −2 were calculated, in a supercell of 96 atoms whose images lie 11.0 Å apart. There, at one mean-value k-point, away from Γ, VASP relaxed 19 defect structures with PBEsol, and then, with r²SCAN, the best at each charge that the defect held. A relaxation stops, often at its first step in the second functional, once it is predicted to gain under 4 meV more in the first or 8 meV in the second, and that gain is counted. One that runs out of steps may have up to 50 meV left. The size correction (after Kumagai and Oba) uses a static permittivity of 10.9 to 18.2 by axis.", "The remaining notes are on the crystal's structure and ground state.", "In a wide-gap oxide of Ti, V, Nb, Ta, Mo or W, the gap in r²SCAN is typically 0 to 15% below the measured edge of absorption, by our tests."], "caution": "Some of these results are doubtful; see the notes after them.", "structure": {"cell": {"a": 4.685, "b": 5.687, "c": 4.923, "beta": 90.5}, "sites": [["Mg", "2e", 0, 0.1713, 0.25], ["W", "2f", 0.5, 0.6827, 0.25], ["O", "4g", 0.243, 0.1229, 0.5995], ["O", "4g", 0.284, 0.3926, 0.0633]], "relaxed_in": "r²SCAN", "starting_structure": "a measured one from the Crystallography Open Database"}, "values": {"stable_charges": null, "transition_levels": null}, "ground_state": {"method": "r²SCAN", "program": "our DFT code", "energy_above_hull_meV_per_atom": 0, "magnetic_order": "none"}, "notes_on_the_results": {"notes": ["VASP then ran HSE06 on four of the defect's structures and on the perfect cell, with the atoms held. Those are the states that were stable in r²SCAN or might become so, and the hybrid hasn't tested any other charge. The valence-band top is the perfect cell's highest level, moved by r²SCAN's step from its k-point to the true top, and the gap of 4.8 eV is HSE06's by our DFT code. These values leave out spin–orbit coupling, which narrows the ground state's gap by 0.02 eV.", "Its levels in HSE06 aren't settled, since not every run finished soundly.", "Counting from the valence-band top, the study from r²SCAN's energies, in the same gap, has (+2/+1) at 2.95 eV; (+1/0) at 4.27 eV.", "These further numbers aren't settled. By HSE06's own states, at +2, +1 and −1, (+2/+1) lies 2.29 eV below the conduction-band bottom, and (+1/−1) lies 0.43 eV below the conduction-band bottom.", "The remaining notes are on the crystal's structure and ground state.", "Only estimates put some other structures of this formula higher, so one may still be lower. They rest partly on a stored DFT result in our DFT code's r²SCAN, and partly on a structure that a learned potential relaxed, and DFT didn't."]}, "run_times": {"this_property": ["Our DFT code, r²SCAN single point (12 atoms, 72 k-points): 5 s on 4 vCPUs (AMD EPYC).", "Our DFT code, HSE06 single point with band energies (12 atoms, 48 k-points, bands at 4 k-points): 36 s on 16 vCPUs (AMD EPYC).", "Our DFT code, r²SCAN single point with band energies (12 atoms, 160 k-points, bands at 4 k-points): 8 s on 4 vCPUs (AMD EPYC).", "Our DFT code, r²SCAN DFPT Γ-point phonons, permittivity and Born charges with their ground state (12 atoms, 72 k-points, further k-points of its own for the field's response): 18 s on 16 vCPUs (AMD EPYC).", "pydefect, finite-size charge corrections, 20 runs: 2 to 3 s each on 4 vCPUs (AMD EPYC), summing to 49 s.", "Its runs, timed or not, include those on the perfect crystal, and the semilocal search for the defect's structures."]}}